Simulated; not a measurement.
{"formula": "AsN2H6", "space_group": "P-1", "property": "spin–orbit splittings at the band edges", "method": {"name": "r²SCAN with spin–orbit coupling", "program": "dft", "known_error": "In our tests on 11 semiconductors with no atom heavier than tellurium, r²SCAN's split-off energies were typically 5% under the measured ones (in Carrier and Wei, arXiv:cond-mat/0403409), while its gaps are usually too narrow, and its spin splittings have had only one test against measurement (Sakano et al., arXiv:1205.3005)."}, "notes": ["The bands, and so the gap, were made self-consistent with spin–orbit coupling, with no atom moved.", "The crystal has an inversion, which with time reversal keeps every level twofold, so no band's spins are split.", "Coordinates of k are in the reciprocal axes of the conventional cell."], "caution": "The crystal's structure or ground state is in some doubt; see the notes after the results.", "values": {"r²SCAN_gap_without_the_coupling_eV": 0.35, "r²SCAN_gap_with_the_coupling_eV": 0.35, "valence_top_at": "zone-boundary point k = (0.5, 0, 0)", "conduction_bottom_at": "zone-boundary point k = (0.5, 0.5, 0.5)", "valence_spin_splitting_meV": 0, "valence_spin_splitting_coefficient_α_eV_Å": 0, "conduction_spin_splitting_meV": 0, "conduction_spin_splitting_coefficient_α_eV_Å": 0}, "structure": {"cell": {"a": 3.409, "b": 5.69, "c": 9.9, "alpha": 78.1, "beta": 86.8, "gamma": 89.9}, "sites": [["As", "2i", 0.2454, 0.1414, 0.4729], ["N", "2i", 0.3001, 0.3845, 0.8016], ["N", "2i", 0.6581, 0.8495, 0.8703], ["H", "2i", 0.0051, 0.3699, 0.8244], ["H", "2i", 0.0501, 0.1496, 0.1575], ["H", "2i", 0.5694, 1.0241, 0.8494], ["H", "2i", 0.3877, 0.5499, 0.8155], ["H", "2i", 0.3357, 0.3897, 0.6984], ["H", "2i", 0.6357, 0.7938, -0.0248]], "relaxed_in": "r²SCAN+rVV10", "starting_structure": "a calculated one from the Alexandria database"}, "ground_state": {"method": "r²SCAN+rVV10", "program": "dft", "energy_above_hull_meV_per_atom": 63, "magnetic_order": "none"}, "notes_on_the_results": {"notes": ["Without the coupling, neither edge is a threefold level that lies clear of the other bands, so no split-off energy is given.", "The remaining notes are on the crystal's structure and ground state.", "The crystal's relaxation moved far from the starting structure.", "In r²SCAN+rVV10, a gap as narrow as this crystal's is often half the real one, or less."]}, "run_times": {"this_property": ["r²SCAN single point (18 atoms, 48 k-points): 8 s on 4 vCPUs (Intel Xeon).", "r²SCAN single point (18 atoms, 210 k-points): 8 s on 16 vCPUs (Intel Xeon).", "r²SCAN single point with band energies, 2 runs (18 atoms, 140 k-points): 9 s (bands at 30 k-points) and 17 s (bands at 355 k-points) on 16 vCPUs (Intel Xeon).", "r²SCAN+SOC single point with band energies (18 atoms, 96 k-points, with a search for the band edges over many further k-points): 6 s on 16 vCPUs (AMD EPYC).", "Together these used 11 vCPU-minutes."]}}